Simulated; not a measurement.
{"formula": "IrCu3Zn4", "space_group": "Pmma", "property": "relaxed structure and formation energy", "method": {"name": "r²SCAN", "program": "dft", "known_error": "On alloys and other crystals with few anions or none in our tests, it missed measured formation enthalpies by 0.05 eV per atom and volumes by 1.5% on average. Its competing phases and elements may have used any of our builds. Put on one zero, their energies agreed within 0.13 meV per atom in nine of ten, but about one magnetic run in fifty ended in another state."}, "notes": ["DFT took every step of the relaxation. No distortion of lower symmetry was looked for, except any that an order of spins or orbitals brings, so the crystal may be unstable against one.", "The values with spin–orbit coupling rest on a further run, with no atom moved. All the others leave it out.", "The hull is built from a list of measured and predicted phases of these elements, in the same method. Most of those were relaxed by a learned potential and then loosely by DFT, which in a few left the potential's cell as it was.", "In our tests the cohesive energies of 22 transition metals missed by 0.4 eV per atom on average, and a compound carries its elements' errors in proportion.", "The states at the Fermi level are averaged over about 0.1 eV.", "A label such as Cu1 counts that element's sites, in the structure's order.", "The formation energy is relative to fcc Ir, fcc Cu and hcp Zn.", "Our list of phases has no other structure of this formula, so none was compared."], "caution": "Some of these results are doubtful; see the notes after them.", "values": {"formation_energy_eV_per_atom": -0.145, "energy_above_hull_meV_per_atom": 42, "cohesive_energy_eV_per_atom": 3.23, "band_gap_eV": 0.0, "states_at_fermi_level_per_eV_per_atom": 0.33, "unenhanced_sommerfeld_coefficient_mJ_per_K2_per_mol_of_atoms": 0.78, "density_g_per_cm3": 10.42, "volume_Å3_per_atom": 12.83, "magnetic_order": "none", "formation_energy_with_spin_orbit_eV_per_atom": -0.141, "band_gap_with_spin_orbit_eV": 0.0, "states_at_fermi_level_with_spin_orbit_per_eV_per_atom": 0.33, "dimensions_of_bonding": 3, "is_polar": false, "nearest_neighbours_Å": {"Cu–Zn": 2.55, "Ir–Zn": 2.6}, "neighbours": {"Ir": "8 Zn at 2.60 Å and 4 Cu (2 at 2.71 and 2 at 2.72 Å) [cuboctahedron]", "Cu1": "8 Zn (4 at 2.57 and 4 at 2.58 Å), 2 Cu at 2.70 Å and 2 Ir at 2.72 Å [cuboctahedron]", "Cu2": "8 Zn (2 at 2.58, 4 at 2.60 and 2 at 2.62 Å), 2 Ir at 2.71 Å and 2 Cu at 2.72 Å [anticuboctahedron]", "Cu3": "8 Zn (2 at 2.55, 4 at 2.58 and 2 at 2.61 Å) and 4 Cu (2 at 2.70 and 2 at 2.72 Å) [anticuboctahedron]", "Zn1": "6 Cu (4 at 2.58 and 2 at 2.60 Å), 2 Ir at 2.60 Å and 4 Zn (1 at 2.69, 2 at 2.73 and 1 at 2.76 Å) [cuboctahedron]", "Zn2": "6 Cu at 2.55 to 2.62 Å, 2 Ir at 2.60 Å and 4 Zn (1 at 2.68, 2 at 2.73 and 1 at 2.76 Å) [anticuboctahedron]"}, "lowest_mixture_of_other_formulas": [{"formula": "IrCu2Zn4", "space_group": "I4/mmm", "share_of_atoms": 0.606, "formation_energy_eV_per_atom": -0.211, "structure_is_from": "our own calculations"}, {"formula": "Cu3Zn", "space_group": "Pm-3m", "share_of_atoms": 0.269, "formation_energy_eV_per_atom": -0.076, "structure_is_by_analogy": true}, {"formula": "Ir4Zn9", "space_group": "I4/mmm", "share_of_atoms": 0.125, "formation_energy_eV_per_atom": -0.305, "structure_is_from": "our own calculations"}], "energy_above_that_mixture_meV_per_atom": 42, "lower_form_from_a_second_start": {"space_group": "P4/mmm", "cell": {"a": 3.829, "c": 6.986}, "sites": [["Ir", "1a", 0, 0, 0], ["Cu", "1b", 0, 0, 0.5], ["Cu", "1c", 0.5, 0.5, 0], ["Cu", "1d", 0.5, 0.5, 0.5], ["Zn", "4i", 0, 0.5, 0.253]]}}, "structure": {"cell": {"a": 8.552, "b": 5.443, "c": 4.412}, "sites": [["Ir", "2a", 0, 0, 0], ["Cu", "2b", 0, 0.5, 0], ["Cu", "2e", 0.25, 0, 0.3785], ["Cu", "2f", 0.25, 0.5, 0.3747], ["Zn", "4h", 0, 0.2533, 0.5], ["Zn", "4k", 0.25, 0.2539, 0.8838]], "relaxed_in": "r²SCAN", "before_relaxation": {"source": "a calculated one from the Alexandria database", "space_group": "Pmma", "cell": {"a": 8.672, "b": 5.542, "c": 4.458}, "sites": [["Ir", "2a", 0, 0, 0], ["Cu", "2b", 0, 0.5, 0], ["Cu", "2e", 0.25, 0, 0.3818], ["Cu", "2f", 0.25, 0.5, 0.3802], ["Zn", "4h", 0, 0.2531, 0.5], ["Zn", "4k", 0.25, 0.2538, 0.8886]]}}, "notes_on_the_results": {"notes": ["Started from a learned potential's guess instead, DFT relaxes the crystal into another form, with space group P4/mmm and 12.80 Å³ per atom, which is 4 meV per atom lower.", "Neighbours in that form: Ir has 8 Zn at 2.61 Å and 4 Cu at 2.71 Å [cuboctahedron]. Cu1 has 8 Zn at 2.58 Å and 4 Cu at 2.71 Å [cuboctahedron]. Cu2 has 8 Zn at 2.61 Å and 4 Ir at 2.71 Å [cuboctahedron]. Cu3 has 8 Zn at 2.58 Å and 4 Cu at 2.71 Å [cuboctahedron]. Zn has 6 Cu (4 at 2.58 and 2 at 2.61 Å), 2 Ir at 2.61 Å and 4 Zn at 2.71 Å [cuboctahedron]. The shortest Ir–Ir distance is 3.83 Å.", "The other values and the later notes are of the crystal, and not of that form.", "No lower state came from starting with parallel or opposed spins."]}, "run_times": {"relaxation_and_ground_state": ["The learned potential PET-MAD, first guess at the structure, which DFT may not use (16 atoms): 17 s on 4 vCPUs (AMD EPYC).", "r²SCAN single point, 8 runs (16 atoms): from 19 s (180 k-points, light settings) to 35 s (192 k-points, light settings) on 4 vCPUs (Intel Xeon), summing to 3.5 min.", "r²SCAN single point, 18 runs: from 6 s (16 atoms, 168 k-points, spin-polarised, light settings) to 42 s (32 atoms, 84 k-points, spin-polarised, light settings) on 16 vCPUs, summing to 6.1 min.", "r²SCAN relaxation, 5 runs (16 atoms): from 9 s (90 k-points, 5 steps) to 43 s (450 k-points, 6 steps) on 16 vCPUs (Intel Xeon), summing to 2.2 min.", "r²SCAN single point with band energies (16 atoms, 240 k-points, bands at 210 k-points): 19 s on 16 vCPUs (AMD EPYC).", "r²SCAN single point with density of states (16 atoms, 108 k-points, 864-point k-mesh for the density of states): 15 s on 16 vCPUs (Intel Xeon).", "r²SCAN+SOC single point with density of states (16 atoms, 108 k-points, 864-point k-mesh for the density of states): 66 s on 16 vCPUs (Intel Xeon).", "Together these used 2.9 vCPU-hours."]}}